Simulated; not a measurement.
{"film": "amorphous Si₃N₄", "guest": "Ir", "charge": "+1", "method": "Plane-wave PAW DFT in our DFT code, at Γ, in fixed periodic cells with one added atom of the guest. Many starts were proposed by a learned potential, and r²SCAN found every structure here, with a cutoff of 330 eV, coarse grids and a held total spin. Energies are single points at those structures, with a free spin and the program's search for lower electronic states, in r²SCAN, r²SCAN+rVV10 and PBEsol at 570 eV, and in HSE06 and DD-PBE0 at 510 eV. (The cutoffs are smooth, and the program's warnings quote their upper ends, 10% higher.) Another method may prefer another site, spin or path than r²SCAN's. DD-PBE0 is PBE0 with 1/ε∞ of exact exchange, here 0.24. A full shell with a wide gap was tested for a magnetic state only in r²SCAN. There is no spin–orbit coupling, and no thermal or zero-point term. A cell's highest filled and lowest empty Kohn–Sham levels are given where they lie at the guest, shifted for its images, which can put them outside the gap.", "cells": "The film is modelled by 6 periodic cells, with no surface, which were chosen from 32 for a low energy, a wide gap and few dangling bonds. First learned NEP potentials quenched them from the melt at a median rate of about 20 K/ps and a chosen density, with springs against gas molecules, and the learned PET-MAD-S 1.6 annealed those. r²SCAN, in an earlier build of our DFT code, then aged each by keeping whichever of over 100 local disturbances lowered it, and r²SCAN+rVV10 relaxed it to zero stress. This record uses 4 of them.", "check_against_measurements": "This film and charge haven't been checked. In the method's main check, which it missed, singly charged ions' barriers in SiO₂ and As₂Se₃ were about a quarter too low. Six looser comparisons were from 56% too low to 31% too high, and four disputed or doubtful measurements were missed by factors of 2 to 9.", "known_errors": "Cells' barriers scatter by a median 21% of their mean. A missed chain leaves a barrier too high, and a missed site too low. Searched twice as hard from another seed, 11 barriers under 2.8 eV moved by a mean of 7% (37% at worst). Higher ones are usually too high: 11 moved by a mean of 12% (39% at worst), mostly downwards. The RPA, at r²SCAN's structures, differed from 113 full shells' barriers by a mean of 4%, and VASP's r²SCAN from 14 barriers by 1%. In cells four times as large, 9 barriers at charge +1 moved by a mean of 1.4%, and 3 other saddles weren't found again. Real films have rarer and deeper traps, and other defects, than a few small cells do.", "film_alone": {"atoms_in_a_cell": {"N": 64, "Si": 48}, "density_g_per_cm3": 3.08, "r²SCAN_permittivity_at_Γ_as_a_median_of_three_cells": {"static": 8.44, "optical": 4.11}, "gap_at_Γ_eV": {"r²SCAN": 3.44, "r²SCAN+rVV10": 3.4, "PBEsol": 2.91, "HSE06": 4.31, "DD-PBE0": 4.98}, "flaws_summed_over_these_cells": {"N with 4 bonds": 14, "N with 2 bonds": 8, "Si with 5 bonds": 6}}, "definitions": "A cell's barrier is the highest top on the lowest chain of hops found that takes the guest from its lowest site to a site at least 10 Å away, and counts from the lowest site. The search, in r²SCAN, pulled the guest from the low sites in many directions, ran elastic bands between some of them, converged the saddles that mattered, and relaxed to both sides of each. The other methods were run only at the first site and r²SCAN's one or two highest tops, so they can miss their own highest. It's that atom's own barrier, with no field and no other defect. The charge is the whole cell's, and the barrier has no correction for its images. The film's strain energy is that of its atoms as they stand, with the guest taken away, over the untouched film. Its lasting change compares the last site with the first, each emptied and relaxed. Two of the film's atoms count as bonded up to 0.33 Å over their covalent radii's sum, unless both are Si, Ge, B or P and they share two or more N, O or C neighbours. A bond is listed as broken or made only if their distance also changes by over 0.5 Å, and a metal's contacts with metals, Si or Ge aren't listed.", "this_charge's_mean_energy_over_the_stablest_at_mid-gap_eV": {"r²SCAN": 1.1, "HSE06": 0.76}, "mean_barrier_eV": {"r²SCAN": 3.97, "r²SCAN+rVV10": 3.99, "PBEsol": 3.68, "HSE06": 3.95, "DD-PBE0": 3.96}, "methods_spread_percent_of_r²SCAN's": 8, "methods_agree_on_the_cells'_order": true, "rates": {"about": "log₁₀ of the rate a second of such a move, from each method's mean barrier, with an assumed prefactor of 10¹³ a second, no field, and the film and the charge unchanged. An error of 0.2 eV is 1.5 powers of ten at 400 °C.", "100 °C": {"r²SCAN": -40.6, "r²SCAN+rVV10": -40.9, "PBEsol": -36.7, "HSE06": -40.3, "DD-PBE0": -40.5, "r²SCAN's_slowest_and_fastest_cells": [-51.5, -30.1]}, "400 °C": {"r²SCAN": -16.7, "r²SCAN+rVV10": -16.9, "PBEsol": -14.6, "HSE06": -16.6, "DD-PBE0": -16.6, "r²SCAN's_slowest_and_fastest_cells": [-22.8, -10.9]}}, "by_cell": {"cell 1": {"search": "13 paths that a learned potential proposed, 505 pulls (61 of them drawing together atoms of the film that had lost a bond) and 24 bands met 160 sites and 58 converged saddles, in 16,035 force calls, of which the last 7,531 gained little or nothing.", "barrier_eV": {"r²SCAN": 3.62, "r²SCAN+rVV10": 3.64, "PBEsol": 3.43, "HSE06": 3.56, "DD-PBE0": 3.57}, "r²SCAN": {"lowest_site": {"film's_bonds_changed": {"broken": {"Si–N": 3}, "made": {"Si–N": 3}}, "neighbours_Å": "N 2.06, N 2.08, N 2.19, N 2.25, Si 2.30, Si 2.58", "guest's_Bader_charge_e": 0.04, "cell's_moment_μB": 0, "highest_filled_level": {"over_the_film's_valence_edge_eV": -0.26, "share_on_the_guest": 0.42}, "film's_strain_energy_eV": 2.6, "atoms_within_3.6_Å_of_the_guest_xyz": "N -1.41 -1.06 1.06; N -1.90 0.27 -0.80; N 1.56 0.66 -1.39; N 1.27 -1.02 1.55; Si -0.94 -2.03 -0.53; Si 1.05 -0.91 -2.17; Si -0.33 -1.00 2.38; Si 2.23 0.57 1.65; Si -2.81 -0.11 0.66; N -0.44 -1.80 -2.25; N -1.03 2.64 1.12; N -0.47 0.61 3.10; N 2.36 -1.70 -1.35; Si 3.08 -0.19 -0.95; N 1.96 2.32 1.34; N -0.12 -3.38 0.38; Si -2.47 1.24 -2.07; Si 1.56 2.25 -2.15; Si -1.69 1.82 2.53; Si 0.48 3.10 1.71"}, "highest_top": {"distance_from_the_lowest_site_Å": 4.6, "film's_bonds_changed_since_then": {"broken": {"Si–N": 1}, "made": {"Si–N": 1}}, "neighbours_Å": "N 2.04, N 2.13, N 2.14, Si 2.19, Si 2.37, N 2.40, N 2.53", "guest's_Bader_charge_e": -0.1, "cell's_moment_μB": 0, "highest_filled_level": {"over_the_film's_valence_edge_eV": -0.12, "share_on_the_guest": 0.55}, "lowest_empty_level": {"over_the_film's_valence_edge_eV": 1.34, "share_on_the_guest": 0.4}, "film's_strain_energy_eV": 1.92, "atoms_within_3.6_Å_of_the_guest_xyz": "N -1.20 -1.25 1.09; N 1.57 -1.19 -0.81; N 0.83 1.57 -1.20; Si -0.78 1.91 -0.74; Si -0.42 -0.15 2.33; N -2.19 0.83 -0.51; Si 1.57 0.25 -1.94; N 0.42 1.34 2.10; Si -2.56 -0.11 1.04; Si -1.15 -2.68 0.10; Si 0.83 -2.04 -2.19; N 0.55 -0.53 -3.03; N -0.57 -2.84 -1.60; N -2.04 0.49 2.57; Si 3.08 -1.51 0.07; N 0.52 -1.19 3.30"}, "hops": [{"top_eV": 3.1, "top_is": "the highest point of a pull or a band, as no saddle converged", "neighbours_at_the_top_Å": "N 2.04, N 2.25, N 2.27, N 2.31, Si 2.33, N 2.70", "next_site_eV": 2.16, "neighbours_there_Å": "N 2.08, N 2.09, N 2.10, N 2.14, Si 2.26, Si 2.27", "guest_moves_Å": 4.5, "film's_largest_move_Å": 0.7, "lesser_sites_passed": 2}, {"top_eV": 3.62, "neighbours_at_the_top_Å": "N 2.04, N 2.13, N 2.14, Si 2.19, Si 2.37, N 2.40, N 2.53", "next_site_eV": 1.69, "neighbours_there_Å": "N 2.10, N 2.16, N 2.21, Si 2.26, N 2.27", "guest_moves_Å": 2.9, "film's_largest_move_Å": 1.0, "lesser_sites_passed": 4}, {"top_eV": 2.48, "top_is": "the highest point of a pull or a band, as no saddle converged", "neighbours_at_the_top_Å": "N 2.07, N 2.19, Si 2.31, N 2.37, N 2.39", "next_site_eV": 1.83, "neighbours_there_Å": "N 2.11, N 2.13, N 2.18, Si 2.56, N 2.64", "guest_moves_Å": 2.1, "film's_largest_move_Å": 0.8}, {"top_eV": 2.76, "neighbours_at_the_top_Å": "N 2.04, N 2.22, Si 2.32, N 2.38, N 2.61, N 2.66", "next_site_eV": 1.67, "neighbours_there_Å": "N 2.07, N 2.16, N 2.26, Si 2.37, Si 2.38, N 2.40", "guest_moves_Å": 1.3, "film's_largest_move_Å": 0.3, "lesser_sites_passed": 1}, {"top_eV": 3.33, "neighbours_at_the_top_Å": "N 2.15, N 2.17, N 2.21, Si 2.33, N 2.54", "next_site_eV": 1.78, "neighbours_there_Å": "N 2.05, N 2.16, N 2.17, Si 2.43", "guest_moves_Å": 2.7, "film's_largest_move_Å": 0.3}, {"top_eV": 2.59, "neighbours_at_the_top_Å": "N 2.08, N 2.17, N 2.24, N 2.35, Si 2.36, Si 2.46", "next_site_eV": 1.52, "neighbours_there_Å": "N 2.05, N 2.06, N 2.26, Si 2.50", "guest_moves_Å": 2.1, "film's_largest_move_Å": 0.3, "lesser_sites_passed": 2}], "film's_bonds_changed_at_the_end": {"broken": {"Si–N": 3}, "made": {"Si–N": 3}}, "lasting_change_in_the_film_eV": -0.19}}, "cell 2": {"search": "8 paths that a learned potential proposed, 759 pulls (205 of them drawing together atoms of the film that had lost a bond) and 13 bands met 222 sites and 61 converged saddles, in 21,095 force calls, of which the last 7,773 gained little or nothing.", "barrier_eV": {"r²SCAN": 4.28, "r²SCAN+rVV10": 4.25, "PBEsol": 3.85, "HSE06": 4.51, "DD-PBE0": 4.51}, "r²SCAN": {"lowest_site": {"film's_bonds_changed": {"broken": {"Si–N": 2}, "made": {"Si–N": 1}}, "neighbours_Å": "N 2.04, N 2.15, N 2.17, N 2.18, Si 2.22", "guest's_Bader_charge_e": 0.05, "cell's_moment_μB": 0, "highest_filled_level": {"over_the_film's_valence_edge_eV": 0.38, "share_on_the_guest": 0.43}, "lowest_empty_level": {"over_the_film's_valence_edge_eV": 2.93, "share_on_the_guest": 0.37}, "film's_strain_energy_eV": 3.49, "atoms_within_3.6_Å_of_the_guest_xyz": "N -0.21 -1.83 -0.88; N 0.81 1.98 0.17; N 1.63 -0.52 1.33; N -1.95 0.52 -0.83; Si -1.82 -0.84 0.95; Si 0.18 -1.37 -2.42; Si 0.57 -1.69 2.18; Si 1.84 1.27 2.01; N -1.07 -1.21 2.62; Si -0.38 2.81 1.22; N 1.91 -1.27 -2.14; Si 1.60 2.30 -1.40; N -0.64 0.02 -3.13; Si -0.88 -3.10 -0.10; Si -1.96 0.93 -2.46; N 0.29 1.97 2.63; Si -3.01 1.32 0.26; N -2.37 -2.39 0.38; N -2.06 2.59 0.85; N -3.13 0.07 1.41; N 1.70 1.25 -2.78"}, "highest_top": {"distance_from_the_lowest_site_Å": 10.2, "film's_bonds_changed_since_then": {"broken": {"Si–N": 3}, "made": {"Si–N": 3}}, "neighbours_Å": "N 1.92, N 2.23, Si 2.30, N 2.38, Si 2.42, N 2.56, N 2.70", "guest's_Bader_charge_e": -0.08, "cell's_moment_μB": 0.0, "lowest_empty_level": {"over_the_film's_valence_edge_eV": 0.63, "share_on_the_guest": 0.49}, "film's_strain_energy_eV": 6.04, "atoms_within_3.6_Å_of_the_guest_xyz": "N 1.18 -1.06 -1.08; N -1.58 -0.15 1.58; Si 1.85 -0.21 1.35; N 0.72 1.38 -1.80; Si -0.44 1.14 2.09; N -2.05 -1.19 -0.97; Si 0.81 -0.24 -2.49; N -0.59 -2.51 0.82; Si -2.80 -0.25 0.29; N 0.86 -0.95 2.57; Si -0.77 -1.57 2.31; N -2.74 1.37 -0.25; N 2.07 1.35 2.10; N -0.72 0.00 -3.19; N -1.02 2.70 1.67; Si 2.93 -1.10 -1.20; Si -1.87 -2.78 -0.41; N 3.25 -0.84 0.53; Si -0.62 1.70 -3.02"}, "hops": [{"top_eV": 3.24, "neighbours_at_the_top_Å": "N 2.08, N 2.22, Si 2.28, N 2.29, N 2.56, N 2.60", "next_site_eV": 1.49, "neighbours_there_Å": "N 2.03, N 2.08, N 2.15, N 2.21, Si 2.34, N 2.50, Si 2.55", "guest_moves_Å": 2.4, "film's_largest_move_Å": 0.9, "lesser_sites_passed": 1}, {"top_eV": 4.01, "neighbours_at_the_top_Å": "N 1.80, N 2.13, Si 2.17, Si 2.34, N 2.54", "next_site_eV": 2.42, "neighbours_there_Å": "N 1.86, N 2.18, Si 2.25, Si 2.34, N 2.37, N 2.59, N 2.71", "guest_moves_Å": 1.4, "film's_largest_move_Å": 1.0, "lesser_sites_passed": 2}, {"top_eV": 3.95, "neighbours_at_the_top_Å": "N 1.77, Si 2.26, Si 2.29, N 2.45", "next_site_eV": 0.93, "neighbours_there_Å": "N 2.10, N 2.17, N 2.17, Si 2.26, N 2.31, N 2.45, Si 2.50", "guest_moves_Å": 2.8, "film's_largest_move_Å": 0.7, "lesser_sites_passed": 7}, {"top_eV": 3.55, "neighbours_at_the_top_Å": "N 1.99, N 2.06, Si 2.31, N 2.40, N 2.50, N 2.56", "next_site_eV": 1.68, "neighbours_there_Å": "N 2.04, N 2.15, N 2.23, N 2.58", "guest_moves_Å": 5.4, "film's_largest_move_Å": 0.5, "lesser_sites_passed": 8}, {"top_eV": 3.67, "neighbours_at_the_top_Å": "N 2.05, N 2.15, Si 2.28, N 2.58", "next_site_eV": 2.08, "neighbours_there_Å": "N 2.07, N 2.13, N 2.17, N 2.39, Si 2.42", "guest_moves_Å": 2.9, "film's_largest_move_Å": 1.1, "lesser_sites_passed": 1}, {"top_eV": 4.28, "neighbours_at_the_top_Å": "N 1.92, N 2.23, Si 2.30, N 2.38, Si 2.42, N 2.56, N 2.70", "next_site_eV": 3.79, "neighbours_there_Å": "N 1.85, N 2.08, N 2.22, Si 2.26, N 2.39, Si 2.52", "guest_moves_Å": 2.7, "film's_largest_move_Å": 0.8, "lesser_sites_passed": 1}], "film's_bonds_changed_at_the_end": {"broken": {"Si–N": 2}, "made": {"Si–N": 3}}, "lasting_change_in_the_film_eV": 0.0}}, "cell 3": {"search": "14 paths that a learned potential proposed, 588 pulls and 22 bands met 166 sites and 74 converged saddles, in 16,108 force calls, of which the last 4,778 gained little or nothing.", "barrier_eV": {"r²SCAN": 3.19, "r²SCAN+rVV10": 3.28, "PBEsol": 3.15, "HSE06": 3.17, "DD-PBE0": 3.19}, "r²SCAN": {"lowest_site": {"film's_bonds_changed": {"made": {"Si–N": 1}}, "neighbours_Å": "N 2.00, N 2.03, N 2.17, Si 2.40", "guest's_Bader_charge_e": 0.19, "cell's_moment_μB": 0, "highest_filled_level": {"over_the_film's_valence_edge_eV": 0.16, "share_on_the_guest": 0.52}, "lowest_empty_level": {"over_the_film's_valence_edge_eV": 1.99, "share_on_the_guest": 0.52}, "film's_strain_energy_eV": 1.47, "atoms_within_3.6_Å_of_the_guest_xyz": "N -0.28 -1.42 1.37; N 1.51 1.31 0.37; N 0.28 1.33 -1.69; Si 1.94 0.57 -1.29; Si -1.15 0.64 -2.25; Si 0.40 2.45 1.07; N -0.28 -2.26 -1.94; N 0.03 1.69 2.62; N 2.09 -0.99 -2.16; N -2.45 -0.49 -2.01; Si 0.97 -2.59 1.73; N 1.61 -2.85 0.11; Si -1.64 -1.61 2.35; Si 0.67 -1.33 -3.07; Si 2.76 -1.88 -0.78; N -0.95 3.28 0.35; N 3.42 -0.32 -0.17; Si 3.14 1.00 1.01"}, "highest_top": {"distance_from_the_lowest_site_Å": 4.0, "film's_bonds_changed_since_then": {"broken": {"Si–N": 3}}, "neighbours_Å": "N 1.97, N 2.00, N 2.21, Si 2.24, Si 2.27, Si 2.84", "guest's_Bader_charge_e": -0.17, "cell's_moment_μB": 0, "highest_filled_level": {"over_the_film's_valence_edge_eV": -0.24, "share_on_the_guest": 0.39}, "lowest_empty_level": {"over_the_film's_valence_edge_eV": 0.81, "share_on_the_guest": 0.46}, "film's_strain_energy_eV": 4.58, "atoms_within_3.6_Å_of_the_guest_xyz": "N 1.12 1.33 0.93; N -0.85 -0.01 -1.81; N 0.72 -1.94 -0.76; Si -1.54 1.44 0.75; Si 2.18 0.09 0.61; N -2.50 -0.06 0.86; Si -0.33 -1.59 -2.15; N -0.45 -0.95 2.53; Si -1.79 -1.53 1.58; N -1.91 2.31 -0.68; Si -2.00 1.26 -2.09; N 3.25 -0.03 -0.57; N 2.42 -0.72 2.13; Si -0.40 -3.26 -0.40; Si 1.16 -1.49 2.99; N -1.48 -3.10 0.91; Si 1.65 2.87 1.30"}, "hops": [{"top_eV": 1.97, "neighbours_at_the_top_Å": "N 1.93, N 2.13, N 2.68, Si 2.72, Si 2.85", "next_site_eV": 0.2, "neighbours_there_Å": "N 2.10, N 2.10, N 2.25, N 2.41, Si 2.45, Si 2.47", "guest_moves_Å": 1.8, "film's_largest_move_Å": 0.4}, {"top_eV": 3.19, "neighbours_at_the_top_Å": "N 1.97, N 2.00, N 2.21, Si 2.24, Si 2.27, Si 2.84", "next_site_eV": 1.64, "neighbours_there_Å": "N 2.03, N 2.06, N 2.10, N 2.29, Si 2.29, Si 2.34, Si 2.46", "guest_moves_Å": 3.6, "film's_largest_move_Å": 0.6, "lesser_sites_passed": 4}, {"top_eV": 3.09, "neighbours_at_the_top_Å": "N 1.80, N 2.01, Si 2.43, N 2.54", "next_site_eV": 1.59, "neighbours_there_Å": "N 2.09, N 2.10, N 2.11, Si 2.22, N 2.38, Si 2.39, Si 2.42", "guest_moves_Å": 1.7, "film's_largest_move_Å": 0.7, "lesser_sites_passed": 2}, {"top_eV": 2.98, "neighbours_at_the_top_Å": "N 1.98, N 2.22, Si 2.23, Si 2.35, N 2.52, N 2.60", "next_site_eV": 2.25, "neighbours_there_Å": "N 2.04, Si 2.14, N 2.16, N 2.17, N 2.30", "guest_moves_Å": 1.9, "film's_largest_move_Å": 0.7, "lesser_sites_passed": 1}, {"top_eV": 2.92, "neighbours_at_the_top_Å": "N 2.07, N 2.08, Si 2.31, N 2.54, N 2.66, N 2.72", "next_site_eV": 1.07, "neighbours_there_Å": "N 2.12, N 2.14, N 2.16, N 2.24, Si 2.38", "guest_moves_Å": 2.3, "film's_largest_move_Å": 0.7, "lesser_sites_passed": 1}, {"top_eV": 2.35, "neighbours_at_the_top_Å": "N 2.14, N 2.19, N 2.21, N 2.31, Si 2.39, N 2.65", "next_site_eV": 2.15, "neighbours_there_Å": "N 2.17, N 2.18, N 2.19, N 2.24, Si 2.31, N 2.57", "guest_moves_Å": 1.2, "film's_largest_move_Å": 0.4}], "film's_bonds_changed_at_the_end": {"broken": {"Si–N": 1}}, "lasting_change_in_the_film_eV": 0.0}}, "cell 4": {"search": "9 paths that a learned potential proposed, 737 pulls (159 of them drawing together atoms of the film that had lost a bond) and 20 bands met 204 sites and 45 converged saddles, in 22,574 force calls, of which the last 7,290 gained little or nothing.", "barrier_eV": {"r²SCAN": 4.78, "r²SCAN+rVV10": 4.8, "PBEsol": 4.3, "HSE06": 4.56, "DD-PBE0": 4.57}, "r²SCAN": {"lowest_site": {"film's_bonds_changed": {"broken": {"Si–N": 2}, "made": {"Si–N": 1}}, "neighbours_Å": "N 2.02, N 2.24, N 2.25, Si 2.31, N 2.51", "guest's_Bader_charge_e": 0.13, "cell's_moment_μB": 2.0, "guest's_Hirshfeld_moment_μB": 1.25, "highest_filled_level": {"over_the_film's_valence_edge_eV": -0.16, "share_on_the_guest": 0.38}, "lowest_empty_level": {"over_the_film's_valence_edge_eV": 1.01, "share_on_the_guest": 0.63}, "film's_strain_energy_eV": 2.27, "atoms_within_3.6_Å_of_the_guest_xyz": "N 0.08 -1.11 1.68; N 0.21 1.17 -1.90; N 1.81 1.33 0.20; Si -2.05 1.06 0.09; N 1.08 -2.19 -0.56; N -1.38 1.75 1.54; Si 1.01 2.46 -0.89; Si 0.39 -2.62 0.98; Si 1.23 0.05 -2.85; Si 0.92 -0.56 3.07; N -2.18 2.24 -1.14; Si 2.19 1.82 1.81; Si 0.35 -2.73 -2.05; Si -1.29 1.90 -2.58; N 2.81 0.07 -2.13; Si 3.16 1.32 -1.02; N 2.37 0.35 2.67; N -0.05 3.59 -0.14; Si -0.36 3.23 1.53"}, "highest_top": {"distance_from_the_lowest_site_Å": 9.7, "film's_bonds_changed_since_then": {"broken": {"Si–N": 3}, "made": {"Si–N": 3}}, "neighbours_Å": "N 2.05, N 2.11, N 2.24, N 2.26, Si 2.43, Si 2.50", "guest's_Bader_charge_e": 0.2, "cell's_moment_μB": 2.0, "guest's_Hirshfeld_moment_μB": 1.19, "highest_filled_level": {"over_the_film's_valence_edge_eV": 0.78, "share_on_the_guest": 0.46}, "lowest_empty_level": {"over_the_film's_valence_edge_eV": 1.86, "share_on_the_guest": 0.49}, "film's_strain_energy_eV": 3.54, "atoms_within_3.6_Å_of_the_guest_xyz": "N 1.57 -1.32 0.05; N -0.91 1.16 -1.51; N -0.29 -0.96 2.00; N 1.17 1.94 -0.01; Si -1.91 -0.77 1.29; Si 0.76 1.78 -1.58; Si 0.99 -2.03 1.43; Si -2.09 1.79 -0.33; N -2.70 0.69 0.76; Si 1.76 2.17 1.44; N -2.38 -2.12 0.33; N 1.62 0.81 -2.70; N -0.32 -2.92 -1.51; Si -1.36 0.44 -3.03; Si -1.07 -3.19 -0.11; Si 2.36 -2.11 -1.15; N -1.36 3.16 0.52; Si 0.21 -0.29 3.47; N 1.73 0.89 2.95"}, "hops": [{"top_eV": 3.76, "neighbours_at_the_top_Å": "N 2.25, N 2.36, N 2.57, Si 3.09", "next_site_eV": 3.13, "neighbours_there_Å": "N 2.17, N 2.32, N 2.33", "guest_moves_Å": 3.6, "film's_largest_move_Å": 1.0, "lesser_sites_passed": 4}, {"top_eV": 3.64, "neighbours_at_the_top_Å": "N 2.10, N 2.18, N 2.19, Si 2.32, N 2.71", "next_site_eV": 1.28, "neighbours_there_Å": "N 1.97, N 2.18, N 2.25, Si 2.38", "guest_moves_Å": 3.3, "film's_largest_move_Å": 0.7, "lesser_sites_passed": 2}, {"top_eV": 4.26, "neighbours_at_the_top_Å": "N 1.98, N 2.12, N 2.16, Si 2.38, Si 2.85", "next_site_eV": 3.97, "neighbours_there_Å": "N 2.04, N 2.09, N 2.11, Si 2.51, Si 2.84", "guest_moves_Å": 4.3, "film's_largest_move_Å": 1.2, "lesser_sites_passed": 5}, {"top_eV": 4.78, "neighbours_at_the_top_Å": "N 2.05, N 2.11, N 2.24, N 2.26, Si 2.43, Si 2.50", "next_site_eV": 3.06, "neighbours_there_Å": "N 1.96, N 2.02, Si 2.27, N 2.31, Si 2.38", "guest_moves_Å": 2.6, "film's_largest_move_Å": 0.8}], "film's_bonds_changed_at_the_end": {"broken": {"Si–N": 4}, "made": {"Si–N": 3}}, "lasting_change_in_the_film_eV": 1.82}}}, "doubts": ["Some of these results are doubtful; see the notes after them."], "notes_on_the_results": {"doubts": ["At the lowest site in cell 1, the guest binds to or undoes a flaw of the cell's own (N with 2 bonds, N with 4 bonds), which may hold some of the charge, and may be rarer in a real film.", "At the lowest site in cell 2, the guest binds to or undoes a flaw of the cell's own (Si with 5 bonds), which may hold some of the charge, and may be rarer in a real film.", "At the lowest site in cell 3, the guest binds to or undoes a flaw of the cell's own (N with 2 bonds), which may hold some of the charge, and may be rarer in a real film.", "At the lowest site in cell 4, the guest binds to or undoes a flaw of the cell's own (N with 2 bonds, N with 4 bonds), which may hold some of the charge, and may be rarer in a real film.", "In cell 4 the guest leaves the film damaged, so a lower way probably exists, which may be a collective one."]}, "run_times": ["further relaxations at one charge, in r²SCAN at the searches' cutoff, in our DFT code, 4 runs (113 atoms): 59 to 114 s each on one H200.", "a stretch of the search for hops, in r²SCAN at the searches' cutoff, in our DFT code, 8 runs (113 atoms): 353 to 3,576 s each on one H200.", "searches for saddles and their ends with a learned potential, and not DFT, 8 runs (113 atoms): 265 to 384 s each on one shared H100.", "saddles from proposed paths, in r²SCAN at the searches' cutoff, in our DFT code, 4 runs (113 atoms): 168 to 471 s each on one H200.", "bands that could complete a lower chain, in r²SCAN at the searches' cutoff, in our DFT code, 3 runs (113 atoms): 43 to 81 s each on one H100.", "single points in r²SCAN, with the search for lower states, in our DFT code, 15 runs (112 to 113 atoms): 37 to 1,132 s each on 8 vCPUs (AMD EPYC).", "single points in r²SCAN, then r²SCAN+rVV10, then PBEsol, with the search for lower states, in our DFT code, 9 runs (113 atoms): 122 to 754 s each on 8 vCPUs (AMD EPYC).", "single points in HSE06, then DD-PBE0, with the search for lower states, in our DFT code, 9 runs (113 atoms): 23 to 49 s each on one H200.", "relaxations of the film with the guest taken out, in r²SCAN at the searches' cutoff, in our DFT code, 4 runs (112 atoms): 183 to 245 s each on 4 vCPUs (AMD EPYC)."]}